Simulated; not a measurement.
{"formula": "GaN", "space_group": "P6_3mc", "property": "band gap's change with temperature", "method": {"name": "the non-adiabatic theory of Allen, Heine and Cardona, with r²SCAN's electrons and harmonic phonons from displaced atoms in a supercell, and a learned potential's thermal expansion", "program": "VASP 6.6.1, with our DFT code for the Born charges, the electronic permittivity and the expansion's effect on the gap; UPET 0.3.1 for the learned potentials; phonopy 4.13.0 to test the phonons; and our own scripts for the force constants, the longest polar waves, Fröhlich's estimate and the expansion", "known_error": "In our tests on tetrahedral group IV, III–V and II–VI semiconductors, 12 slopes near 300 K were typically 12% off measurement, mostly too gentle, and 15 zero-point shifts 40% off (most against the values in Miglio et al., arXiv:2011.12765), mostly too large in size, but other crystals may err far more: in LiH the method missed nearly all of the gap's measured fall from 0 to 300 K."}, "notes": ["Each shift, and each change of the cell, is from the static crystal, whose atoms are at rest. A band edge's shift is positive upward in energy. The edges' wave vectors are the ground state's, and a real or warm crystal may order its valleys otherwise. Excitons, spin–orbit coupling and the phonons' anharmonicity are left out.", "The thermal expansion is by the quasi-harmonic approximation to first order, in the learned potential PET-OMAD, on a structure that the potential relaxed and DFT didn't. Its strains are put on the cell that is given, and DFT gives their effect on the gap.", "Such potentials' expansions are typically 10 to 20% off measurement, and sometimes far more, and they often err on which axis expands more.", "The phonons were calculated in one supercell, of 72 atoms and with one wave vector for its electrons, and interpolated to a mesh of 36×36×22, with a correction for longer polar waves.", "A broadening of the levels by 20 meV leaves the polar phonons' part of the slope unsure by about 20%, and usually too steep.", "The interpolation has the atoms' dipoles but not their quadrupoles, which overstates the piezoelectric coupling to sound, and can steepen the gap's fall by a few hundredths of a meV/K.", "Fröhlich's binding, αħω, is what the field of the polar phonons alone would give a carrier at its band edge, and is only for comparison. Its mass is the square of the mean of √m over directions and over the edge's bands, a polar phonon's energy from the edge.", "The gap at 300 K is the ground state's gap plus the shift, so it has that gap's error.", "The remaining notes are on the crystal's structure and ground state.", "The gap in r²SCAN is typically 20 to 30% too narrow, by our tests."], "structure": {"cell": {"a": 3.183, "c": 5.183}, "sites": [["Ga", "2b", "1/3", "2/3", 0], ["N", "2b", "1/3", "2/3", 0.3769]], "relaxed_in": "r²SCAN", "starting_structure": "a calculated one from the Materials Project"}, "values": {"slope_at_300_K_meV_per_K": -0.39, "zero_point_shift_meV": -242, "shift_at_300_K_meV": -307, "change_from_0_to_300_K_meV": -65, "band_gap_at_300_K_in_r²SCAN_eV": 2.04, "by_vibrations_at_a_fixed_lattice": {"slope_at_300_K_meV_per_K": -0.29, "zero_point_shift_meV": -187, "shift_at_300_K_meV": -239}, "by_thermal_expansion": {"slope_at_300_K_meV_per_K": -0.1, "zero_point_shift_meV": -55, "shift_at_300_K_meV": -68}, "valence_edge_at_a_fixed_lattice": {"at": "Γ", "slope_at_300_K_meV_per_K": 0.14, "zero_point_shift_meV": 104, "shift_at_300_K_meV": 129}, "conduction_edge_at_a_fixed_lattice": {"at": "Γ", "slope_at_300_K_meV_per_K": -0.15, "zero_point_shift_meV": -84, "shift_at_300_K_meV": -110}, "frohlich_coupling": {"hole": 1.1, "electron": 0.43}, "frohlich_binding_meV": {"hole": 103, "electron": 40}, "frohlich_mass_m_e": {"hole": 1.3, "electron": 0.19}, "mean_electronic_permittivity": 5.4, "mean_static_permittivity": 9.8, "mean_polar_phonon_meV": 92, "mean_phonon_meV": 53, "rms_displacement_along_one_axis_pm": {"N": {"0 K": 4.8, "300 K": 6.2}, "Ga": {"0 K": 3.5, "300 K": 5.8}}, "volume_change_in_a_learned_potential_percent": {"0 K": 0.78, "300 K": 0.96}, "axes_change_at_300_K_in_a_learned_potential_percent": {"a": 0.31, "c": 0.34}}, "measured": ["The measured band gap is 3.5 eV, at 1.6 K, from photoluminescence excitation spectra, taken here to be of the form with space group P6_3mc (quoted by Mohn et al., Journal of Chemical Theory and Computation, 2026).", "The measured slope of the gap with temperature is −0.42 meV/K, at 295 K (quoted by Wu et al., Journal of Applied Physics, 2003).", "The measured zero-point shift of the gap is −180 meV, from extrapolating the gap's dependence on temperature (quoted by Miglio et al., arXiv:2011.12765, 2020).", "A measured gap includes the effects of vibrations and of spin–orbit coupling, which usually narrow it, and an optical one is lower again by the exciton's binding. Where the gap is indirect, a value that isn't said to be direct or indirect may be the lowest direct gap.", "Measured: band gap 3.39 eV (2H, 300 K).", "Measured: band gap 3.4 eV (wurtzite, optical).", "Measured: band gap 3.42 eV (direct).", "Measured: electronic permittivity 5.35.", "Measured: electronic permittivity 5.35 (wurtzite, high-frequency).", "Measured: static permittivity 9 (hexagonal, 298 K).", "Measured: static permittivity 9 (300 K).", "Measured: static permittivity 9 (wurtzite)."], "ground_state": {"method": "r²SCAN", "program": "our DFT code", "energy_above_hull_meV_per_atom": 0, "band_gap_eV": 2.35, "magnetic_order": "none"}, "notes_on_the_results": {"notes": ["A second learned potential, PET-MAD, gives its own expansion, likewise of a structure that it relaxed, which moves the gap by −52 meV at 0 K and −63 meV at 300 K, with a slope of −0.089 meV/K.", "Halving that mesh moves the shifts at 0 and 300 K by 6 and 5 meV, and the slope by 0.00 meV/K.", "In VASP's runs for the vibrations, the gap between the wave vectors of the ground state's edges is 2.33 eV before any shift."]}, "run_times": {"this_property": ["Our DFT code, r²SCAN single point, 8 runs (4 atoms): from 3 s to 8 s (both of those: 1,008 k-points) on 4 vCPUs (Intel Xeon), summing to 33 s.", "Our DFT code, r²SCAN DFPT permittivity and Born charges with their ground state (4 atoms, 486 k-points, 600-point k-mesh for the field's response in a reduced basis): 54 s on 4 vCPUs (Intel Xeon).", "The learned potential PET-OMAD, relaxation, and quasi-harmonic phonons in supercells (4-atom unit cell): 36 s on 4 vCPUs (Intel Xeon).", "Our DFT code, r²SCAN single point with band energies, 7 runs (4 atoms, 245 k-points, bands at 60 k-points): 2 to 6 s each on 4 vCPUs (Intel Xeon), summing to 19 s.", "The learned potential PET-MAD, relaxation, and quasi-harmonic phonons in supercells (4-atom unit cell): 52 s on 4 vCPUs (Intel Xeon)."]}}